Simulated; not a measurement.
{"series": "SiCl3OH* → SiCl2OH* + Cl* on Mo₃Si(110)", "what_changes": "the layer that covers the face", "about": "These values are gathered from the members' own records, and the series may have further members that aren't given here. A pair of members is compared in the methods that have both. The methods disagree on it if two put it in opposite orders, each by more than any stated margin, and it's otherwise too close to tell if one is within that margin. Signs are counted likewise. A percentage is null where the mean size is within the margin. Agreement between methods doesn't show that they're right.", "quantities": [{"quantity": "the top above the free molecule, in eV", "methods_and_checks": ["Plane-wave PAW DFT. rev-vdW-DF2 made the structures and vibrations, from starts that learned potentials proposed, and r²SCAN+rVV10, optB88-vdW and RPBE are single points on those structures. optB88-vdW is close kin to rev-vdW-DF2, so their agreement shows little. RPBE has no dispersion, so it binds large fragments too weakly, to the slab and to each other. A star marks what is adsorbed. Energies are electronic, with no zero-point energy unless they say so. PET-MAD ran with D3 dispersion. A covered cell keeps its whole layer, and no barrier to getting through that is counted. Against 15 barriers of small molecules on Ru, Rh, Ir and NiAl, derived from measurements (three are those of functionals that match molecular beams, one of them RPBE), the mean absolute error was 0.41 eV (46% of the mean size) in rev-vdW-DF2, 0.50 (55%) in r²SCAN+rVV10, 0.35 (39%) in optB88-vdW and 0.16 (18%) in RPBE. On average rev-vdW-DF2 put the 7 from the gas 0.56 eV (77%) too low, the 5 splittings on the surface 0.29 eV (31%) too low and the 3 recombinations 0.28 eV (22%) too high. In rev-vdW-DF2, 29 differences between them of over 0.2 eV (0.87 on average) were 58% off, and 86% had the right sign. So rev-vdW-DF2 missed our pass mark (0.2 eV and 25%, with differences under 50% off and 85% right in sign). RPBE met it. Trends between faces are barely tested. No measured case had a halogen, a precursor or a large ligand, or was on Mo or a silicide. That check is of clean faces. Among spectators only two values were checked, water's binding among O on Ru and CO's barrier to burning among O on Rh (with 0.44 of a layer, against the measured 0.5), and the mean absolute error was 0.18 eV (20% of the mean size) in rev-vdW-DF2, 0.33 (37%) in r²SCAN+rVV10, 0.18 (21%) in optB88-vdW and 0.27 (30%) in RPBE. These are too few for a pass."], "members": [{"member": "none", "note": "The reactants are still whole on both sides of this saddle, so it only changes how they're bound.", "rev-vdW-DF2": -0.36, "r²SCAN+rVV10": -0.38, "optB88-vdW": -0.4, "RPBE": 0.7}, {"member": "O*, 16 in the cell, or 11.8 a nm²", "note": "Its own record lists doubts. ", "rev-vdW-DF2": 0.32, "r²SCAN+rVV10": 0.26, "optB88-vdW": 0.14, "RPBE": 1.52}], "agreement": {"margin": 0.05, "all methods but RPBE": {"on_each_member's_sign": {"agree": 2, "disagree": 0}, "on_each_pair's_order": {"agree": 1, "disagree": 0}}, "all methods": {"on_each_member's_sign": {"agree": 1, "disagree": 1}, "on_each_pair's_order": {"agree": 1, "disagree": 0}}, "r²SCAN+rVV10 against rev-vdW-DF2": {"on_each_member's_sign": {"agree": 2, "disagree": 0}, "on_each_pair's_order": {"agree": 1, "disagree": 0}, "mean_difference": -0.04, "mean_absolute_difference_as_percent_of_the_mean_size": 11.8, "mean_absolute_difference_in_changes_between_members_as_percent_of_their_mean_size": 5.9}, "optB88-vdW against rev-vdW-DF2": {"on_each_member's_sign": {"agree": 2, "disagree": 0}, "on_each_pair's_order": {"agree": 1, "disagree": 0}, "mean_difference": -0.11, "mean_absolute_difference_as_percent_of_the_mean_size": 32.4, "mean_absolute_difference_in_changes_between_members_as_percent_of_their_mean_size": 20.6}, "RPBE against rev-vdW-DF2": {"on_each_member's_sign": {"agree": 1, "disagree": 1}, "on_each_pair's_order": {"agree": 1, "disagree": 0}, "mean_difference": 1.13, "mean_absolute_difference_as_percent_of_the_mean_size": 332.4, "mean_absolute_difference_in_changes_between_members_as_percent_of_their_mean_size": 20.6}}}]}